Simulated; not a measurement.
{"formula": "LaSc2Zn6", "space_group": "P6/mmm", "property": "relaxed structure and formation energy", "method": {"name": "r²SCAN", "program": "dft", "known_error": "On alloys and other crystals with few anions or none in our tests, it missed measured formation enthalpies by 0.05 eV per atom and volumes by 1.5% on average. Its competing phases and elements may have used any of our builds. Put on one zero, their energies agreed within 0.13 meV per atom in nine of ten, but about one magnetic run in fifty ended in another state."}, "notes": ["A learned potential took the relaxation's first steps, and DFT finished it. No distortion of lower symmetry was looked for, except any that an order of spins or orbitals brings, so the crystal may be unstable against one.", "The hull is built from a list of measured and predicted phases of these elements, in the same method. Most of those were relaxed by a learned potential and then loosely by DFT, which in a few left the potential's cell as it was.", "In our tests the cohesive energies of 22 transition metals missed by 0.4 eV per atom on average, and a compound carries its elements' errors in proportion.", "The states at the Fermi level are averaged over about 0.1 eV.", "The formation energy is relative to double hcp La, hcp Sc (ferromagnetic in r²SCAN, unlike the real metal; the moments lower that metal by about 40 meV per Sc atom) and hcp Zn.", "Our list of phases has no other structure of this formula, so none was compared."], "caution": "Some of these results are doubtful; see the notes after them.", "values": {"formation_energy_eV_per_atom": -0.337, "energy_above_hull_meV_per_atom": 77, "cohesive_energy_eV_per_atom": 2.65, "band_gap_eV": 0.0, "states_at_fermi_level_per_eV_per_atom": 0.6, "unenhanced_sommerfeld_coefficient_mJ_per_K2_per_mol_of_atoms": 1.41, "density_g_per_cm3": 6.07, "volume_Å3_per_atom": 18.88, "magnetic_order": "ferromagnetic", "kind_of_order_is_decided_in_this_method": true, "net_moment_μB_per_formula_unit": 0.7, "dimensions_of_bonding": 3, "is_polar": false, "nearest_neighbours_Å": {"Zn–Zn": 2.42, "Sc–Zn": 3.02, "La–Zn": 3.12}, "neighbours": {"La": "12 Zn at 3.12 Å and 2 La at 3.31 Å", "Sc": "12 Zn at 3.02 Å and 2 Sc at 3.31 Å", "Zn": "3 Zn (1 at 2.42 and 2 at 2.64 Å), 4 Sc at 3.02 Å and 2 La at 3.12 Å"}, "lowest_mixture_of_other_formulas": [{"formula": "LaScZn4", "space_group": "P6/mmm", "share_of_atoms": 0.667, "formation_energy_eV_per_atom": -0.417, "structure_is_from": "Alexandria"}, {"formula": "ScZn2", "space_group": "P6/mmm", "share_of_atoms": 0.333, "formation_energy_eV_per_atom": -0.407, "structure_is_by_analogy": true}], "energy_above_that_mixture_meV_per_atom": 77}, "structure": {"cell": {"a": 7.698, "c": 3.311}, "sites": [["La", "1a", 0, 0, 0], ["Sc", "2c", "1/3", "2/3", 0], ["Zn", "6k", 0.3431, 0, 0.5]], "relaxed_in": "r²SCAN", "before_relaxation": {"source": "a calculated one from the Alexandria database", "space_group": "P6/mmm", "cell": {"a": 7.78, "c": 3.306}, "sites": [["La", "1a", 0, 0, 0], ["Sc", "2c", "1/3", "2/3", 0], ["Zn", "6k", 0.3426, 0, 0.5]]}}, "notes_on_the_results": {"notes": ["DFT often gives a metal weak moments that the real one lacks, so this one's may not be real."]}, "run_times": {"relaxation_and_ground_state": ["The learned potential PET-MAD, first guess at the structure, which DFT may not use (9 atoms): 12 s on 4 vCPUs (AMD EPYC).", "r²SCAN single point, 9 runs (9 atoms): from 8 s (275 k-points, light settings) to 48 s (735 k-points, spin-polarised) on 4 vCPUs (AMD EPYC), summing to 3.2 min.", "r²SCAN single point, 7 runs (spin-polarised, light settings): from 8 s (18 atoms, 150 k-points) to 33 s (36 atoms, 108 k-points) on 16 vCPUs (AMD EPYC), summing to 1.9 min.", "r²SCAN relaxation, 2 runs (9 atoms, 5 steps): 10 s (735 k-points) and 17 s (300 k-points, spin-polarised) on 16 vCPUs (AMD EPYC).", "r²SCAN single point with band energies (9 atoms, 735 k-points, bands at 144 k-points, spin-polarised): 17 s on 16 vCPUs (AMD EPYC).", "Together these used 55 vCPU-minutes."]}}